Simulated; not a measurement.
{"formula": "Ag2V2O7", "space_group": "C2/m", "property": "orbital make-up of the electronic states", "method": {"name": "r²SCAN, with Löwdin's projections of the states", "program": "our DFT code", "known_error": "In our tests on 61 crystals, our DFT code and VASP agreed within 0.05 eV on a centre and 1 point on a share nine times in ten, but another choice of orbitals often changes a share by 10 to 60% of itself, and typically moves a centre by 0.1 eV, or by 0.3 for an early metal's d and 0.7 for a metal's p."}, "notes": ["Our DFT code projects the states on free atoms' orbitals, made orthogonal by Löwdin's method, and our own script averages over energy, so counts and shares are approximate.", "A shell's centre is the mean energy of the middle 80% of its filled states, over all its element's atoms, and its marks are the means around their 10% and 90% points. Its count includes its share of the bonds, so a formally empty shell has one too.", "What a shell has below the lowest energy that is counted, as in the 2s bands of N, O and F, is left out, so its count can be short.", "Energies are from the valence-band top, and states are counted down to −12 eV. A shell may have gaps between its marks, so its centre is a mean and needn't be a level. Weight in a distant band can pull a mark far out, and the centre too.", "The shares of the highest filled and the lowest empty state are means over any states that are degenerate with them. Those within 0.3 eV can differ, since a flatter band nearby can outweigh that state.", "The rest of the states lies in shells that aren't named, such as most elements' outer s, or in no orbital, as between the atoms. Most metals' empty p shells aren't projected on, so their neighbours' counts and shares take in part of that weight.", "The remaining notes are on the crystal's structure and ground state.", "r²SCAN can choose the wrong magnetic order, or give one to a crystal that really has none."], "caution": "The crystal's structure or ground state is in some doubt; see the notes after the results.", "values": {"filled_shells": {"Ag 4d": {"electrons_per_atom": 9.3, "centre_eV": -2.86, "lower_mark_eV": -5.1, "upper_mark_eV": -0.9}, "V 3d": {"electrons_per_atom": 2.9, "centre_eV": -3.74, "lower_mark_eV": -5.2, "upper_mark_eV": -1.5}, "O 2p": {"electrons_per_atom": 4.8, "centre_eV": -2.96, "lower_mark_eV": -5.1, "upper_mark_eV": -0.9}}, "shares_within_0.3_eV_of_the_valence_band_top_percent": {"O 2p": 46, "Ag 4d": 38, "V 3d": 11, "the rest": 5}, "shares_within_0.3_eV_of_the_conduction_band_bottom_percent": {"Ag 4d": 42, "O 2p": 42, "V 3d": 11, "the rest": 4}, "shares_of_the_highest_filled_state_percent": {"O 2p": 55, "Ag 4d": 36, "V 3d": 5, "the rest": 4}, "shares_of_the_lowest_empty_state_percent": {"Ag 4d": 43, "O 2p": 34, "V 3d": 17, "the rest": 5}}, "structure": {"cell": {"a": 7.785, "b": 8.852, "c": 4.986, "beta": 109.81}, "sites": [["Ag", "4g", 0, 0.3094, 0], ["V", "4i", 0.2008, 0, 0.4148], ["O", "2c", 0, 0, 0.5], ["O", "4i", 0.3827, 0, 0.7373], ["O", "8j", 0.2046, 0.1556, 0.2255]], "relaxed_in": "r²SCAN", "starting_structure": "a calculated one from the Alexandria database"}, "ground_state": {"method": "r²SCAN", "program": "our DFT code", "energy_above_hull_meV_per_atom": 59, "magnetic_order": "antiferromagnetic"}, "notes_on_the_results": {"notes": ["The remaining notes are on the crystal's structure and ground state.", "Another structure of this formula, one built by analogy with a form of Cu₂V₂O₇, in space group C2/c, lies 6 meV per atom below the crystal.", "Without a U, the gap in r²SCAN of a compound with moments on an open d shell can be several times too narrow."]}, "run_times": {"this_property": ["Our DFT code, r²SCAN single point with density of states (11 atoms, 150 k-points, 1,200-point k-mesh for the density of states, spin-polarised): 56 s on 16 vCPUs (AMD EPYC)."]}}